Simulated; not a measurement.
{"formula": "Ag2BiCuF8", "space_group": "P-1", "property": "electric field gradients and quadrupole couplings", "method": {"name": "r²SCAN+U (U = 3 eV on Cu)", "program": "dft", "known_error": "In our tests on 74 crystals, none a known magnet or with a U, 83 quadrupole couplings lay typically 10% from the measured ones, but small ones can be far off, and in four salts with nearly degenerate d orbitals Fe's Mössbauer splittings were mostly 1.6 to 3 times too large."}, "notes": ["The gradients are for atoms at rest. Vzz is the tensor's principal value of largest size. A coupling is the size of eQVzz/h, for the isotope's tabulated quadrupole moment Q (Stone, IAEA, INDC(NDS)-0833, 2021, and for Bi arXiv:2503.19488). A site's number counts its element's sites in the structure's order. The gradients are calculated with harder PAW data than usual, which can change the gradients at elements other than Bi by about a tenth.", "Spin–orbit coupling is left out, which can move the gradients at and beside Bi. In our tests it moved some heavy elements' by next to nothing, and Bi's in Bi₂Se₃ by over half.", "The gradients are those of the magnetic state, whose order, uneven filling of the orbitals or slight distortion can give a site a gradient or an asymmetry that the structure's symmetry forbids. Where it makes a site's atoms differ, the largest is given. An NQR line leaves out the hyperfine field of that order, which would split it.", "The remaining notes are on the crystal's structure and ground state.", "r²SCAN+U can choose the wrong magnetic order, or give one to a crystal that really has none."], "caution": "Some of these results are doubtful; see the notes after them.", "structure": {"cell": {"a": 4.027, "b": 5.329, "c": 7.879, "alpha": 88.43, "beta": 89.54, "gamma": 86.57}, "sites": [["Ag", "2i", 0.4687, 0.4884, 0.2694], ["Bi", "1a", 0, 0, 0], ["Cu", "1b", 0, 0, 0.5], ["F", "2i", 0.0407, 0.1448, 0.2814], ["F", "2i", 0.0371, 0.3371, 0.8137], ["F", "2i", 0.3781, 0.7621, 0.4733], ["F", "2i", 0.4961, 0.7703, 0.9479]], "relaxed_in": "r²SCAN+U (U = 3 eV on Cu)", "starting_structure": "a calculated one from the Alexandria database"}, "values": {"sites": {"Ag": {"Vzz_1e21_V_per_m2": 9.53, "asymmetry": 0.3}, "Bi": {"Vzz_1e21_V_per_m2": 18.3, "asymmetry": 0.83, "Vzz_axis": "at 82° to its shortest bond (to F)", "isotope": "209Bi", "quadrupole_coupling_size_MHz": 187, "highest_NQR_line_MHz": 29.3}, "Cu": {"Vzz_1e21_V_per_m2": -15.8, "asymmetry": 0.09, "isotope": "63Cu", "quadrupole_coupling_size_MHz": 84.1, "highest_NQR_line_MHz": 42.1}, "F1": {"Vzz_1e21_V_per_m2": 9.87, "asymmetry": 0.42}, "F2": {"Vzz_1e21_V_per_m2": -6.85, "asymmetry": 0.19}, "F3": {"Vzz_1e21_V_per_m2": 9.09, "asymmetry": 0.72}, "F4": {"Vzz_1e21_V_per_m2": -5.95, "asymmetry": 0.53}}}, "ground_state": {"method": "r²SCAN+U", "program": "dft", "energy_above_hull_meV_per_atom": 55, "magnetic_order": "ferrimagnetic"}, "notes_on_the_results": {"notes": ["By Löwdin's projections, Bi's p orbital along the axis of Vzz holds 0.39 electrons, and the two across it 0.42 each on average. These counts move charge from anions to cations, so they compare only between sites with like neighbours, and to about 0.03 electron. In our tests an imbalance of under 0.2 electron followed the gradient poorly.", "At Ag, Cu, F1, F2, F3 and F4, a coarser mesh of k-points may change the gradient by up to a quarter, or by 0.04 × 10²¹ V/m² where it is small.", "Where the asymmetry is near 1, Vzz's sign and axis say little.", "The remaining notes are on the crystal's structure and ground state.", "The electrons with a U may settle in several states, and this is the lowest that a search found in this cell.", "The ground state's Fermi level lies about 0.2 eV below a gap of about 1.5 eV, with 1 hole between them for every 12 atoms.", "The crystal comes out as a metal with its U, which suits insulators: a U favours moments, and an order of charges or orbitals that would open a gap can be missed."]}, "run_times": {"this_property": ["r²SCAN+U single point with electric field gradients, 2 runs (12 atoms, spin-polarised, 800 eV cutoff): 2.5 min (560 k-points) and 17 min (1,088 k-points) on 16 vCPUs (AMD EPYC).", "r²SCAN+U single point (12 atoms, 560 k-points, spin-polarised): 93 s on 16 vCPUs (AMD EPYC).", "Together these used 5.6 vCPU-hours."]}}